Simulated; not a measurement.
{"formula": "Zr6Fe2Ir", "space_group": "Immm", "property": "magnetic ground state among collinear orders", "method": {"name": "r²SCAN", "program": "dft", "known_error": "On metals of V to Ni other than oxides and halides in our tests, it told rightly whether a magnet has a net moment or is an antiferromagnet in 82 of 96, made strong magnets' net moments 14% too large on average, and gave moments to 13 of 22 that have no magnetic order. Its competing phases and elements may have used any of our builds. Put on one zero, their energies agreed within 0.13 meV per atom in nine of ten, but about one magnetic run in fifty ended in another state."}, "notes": ["The moments are spins alone, and a site's is that within a sphere whose radius is about 0.4 of its atom's shortest bond.", "A label such as Zr1 counts that element's sites, in the structure's order.", "The values with spin–orbit coupling rest on a further run, with no atom moved and the spins started along c. All the others leave it out.", "r²SCAN puts the magnetic metals Cr, Fe and Co too low in energy beside many of their compounds, so one that has been made can seem unstable, most of all where that element is among its competing phases.", "Plain r²SCAN's moments in the antiferromagnetic metals that we tested were about right where the measured ones are large, but 1 to 2 μB too high where those are about 2 μB or less. Plain r²SCAN also gives moments, small or large, to many metals that have no magnetic order."], "caution": "Some of these results are doubtful; see the notes after them.", "values": {"magnetic_order": "antiferromagnetic", "kind_of_order_is_decided_in_this_method": true, "net_moment_μB_per_formula_unit": 0.0, "site_moments_μB": {"Zr1": [0.11, -0.11], "Zr2": [0.1, -0.1], "Zr3": [0.08, -0.08], "Fe1": [0.8, -0.8], "Fe2": [1.47, -1.47], "Ir2": [0.05, -0.05]}, "with_spin_orbit": {"sizes_of_spin_moments_μB": {"Fe": {"from": 0.79, "to": 1.46}}}, "without_it_on_the_same_k_points": {"sizes_of_spin_moments_μB": {"Fe": {"from": 0.8, "to": 1.47}}}, "list_of_orders": [{"order": "the ground state's order (spins opposed in none of the Fe2–Fe2 pairs at 2.09 Å, none of the Fe1–Fe1 pairs at 2.77 Å and all of the Fe1–Fe2 pairs at 5.42 Å)", "energy_meV_per_magnetic_atom": -7.7}, {"order": "spins opposed in none of the Fe2–Fe2 pairs at 2.09 Å, none of the Fe1–Fe1 pairs at 2.77 Å and half of the Fe1–Fe2 pairs at 5.42 Å", "energy_meV_per_magnetic_atom": -4.8}, {"order": "spins opposed in none of the Fe2–Fe2 pairs at 2.09 Å, all of the Fe1–Fe1 pairs at 2.77 Å and half of the Fe1–Fe2 pairs at 5.42 Å", "energy_meV_per_magnetic_atom": -1.9}, {"order": "parallel spins", "energy_meV_per_magnetic_atom": 0}, {"order": "spins opposed in all of the Fe2–Fe2 pairs at 2.09 Å, all of the Fe1–Fe1 pairs at 2.77 Å and half of the Fe1–Fe2 pairs at 5.42 Å", "energy_meV_per_magnetic_atom": 24}]}, "structure": {"cell": {"a": 8.825, "b": 8.78, "c": 8.917}, "sites": [["Zr", "8l", 0, 0.3083, 0.2473], ["Zr", "8m", 0.1972, 0, 0.1716], ["Zr", "8n", 0.2731, 0.3159, 0], ["Fe", "4g", 0, 0.1572, 0], ["Fe", "4i", 0, 0, 0.3824], ["Ir", "2b", 0, 0.5, 0.5], ["Ir", "2d", 0.5, 0, 0.5]], "relaxed_in": "r²SCAN", "starting_structure": "a calculated one from the Alexandria database"}, "ground_state": {"method": "r²SCAN", "program": "dft", "energy_above_hull_meV_per_atom": 105}, "notes_on_the_results": {"notes": ["By their coarse meshes of k-points, the list's energies can be several meV off.", "Spins are parallel out to 3.68 Å, and opposed in all of the Fe1–Fe2 pairs at 5.44 Å and in none at 5.68 Å. The spins form alternating (100) layers, 4.4 Å apart.", "This is the lowest state found from 24 collinear starts. The list's distances and energies, per Fe, are from rougher runs with fewer k-points, on the structure relaxed from parallel spins. With the two compared states relaxed and with the full k-points, this state lies 7.5 meV per Fe below parallel spins. The list leaves out further states, from −1.6 up."]}}